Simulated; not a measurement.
{"formula": "Ag3TaI2F6", "space_group": "C2/m", "property": "effective masses", "method": {"name": "r²SCAN without spin–orbit coupling or phonons, as the bare bands' conductivity masses, averaged over each edge's carriers at 300 K", "program": "The DFT code and BoltzTraP2 26.3.1", "known_error": "In our tests against HSE06 with spin–orbit coupling, r²SCAN's mean masses were 8% off for the electrons of 12 semiconductors and 13% off for the holes of nine, which were mostly too light."}, "notes": ["A carrier's mass is the harmonic mean over directions.", "The distance to the next band is the least at one k-point, among the states within 0.1 eV of the edge.", "Spin–orbit coupling on its heavy atoms can change the masses markedly.", "Coordinates of k are in the reciprocal axes of the conventional cell.", "The remaining notes are on the crystal's structure and ground state.", "r²SCAN puts Cu's and Ag's filled d levels too high, so such a compound's gap is typically 1 to 2 eV too narrow, and can close."], "caution": "Some of these results are doubtful; see the notes after them.", "structure": {"cell": {"a": 14.233, "b": 7.379, "c": 4.848, "beta": 92.61}, "sites": [["Ag", "2a", 0, 0, 0], ["Ag", "4f", 0.25, 0.25, 0.5], ["Ta", "2d", 0, 0.5, 0.5], ["I", "4i", 0.1883, 0, 0.1265], ["F", "4i", 0.3884, 0, 0.7039], ["F", "8j", 0.0544, 0.3152, 0.732]], "relaxed_in": "r²SCAN", "starting_structure": "a calculated one from the Alexandria database"}, "values": {"electron_mass_mₑ": 0.49, "electron_masses_by_direction_mₑ": {"at 22° from the normal to the ab plane": 0.41, "along b": 0.49, "at 3° from [10−1]": 0.62}, "electron_density_of_states_mass_mₑ": 0.49, "effective_density_of_conduction_states_at_300_K_per_cm3": 8.6e+18, "conduction_bottom_at": "Γ", "distance_to_the_next_conduction_band_eV": 0.67, "hole_mass_mₑ": 1.1, "hole_masses_by_direction_mₑ": {"at 2° from the normal to the ab plane": 0.73, "along b": 1.1, "at 2° from a": 2.4}, "hole_density_of_states_mass_mₑ": 1.5, "effective_density_of_valence_states_at_300_K_per_cm3": 4.8e+19, "valence_top_at": "zone-boundary point k = (1, 0, −0.5)", "distance_to_the_next_valence_band_eV": 0.25}, "ground_state": {"method": "r²SCAN", "program": "dft", "energy_above_hull_meV_per_atom": 2, "magnetic_order": "none"}, "notes_on_the_results": {"notes": ["HSE06 puts the valence top at Γ, so the holes' masses may differ from these."]}, "run_times": {"this_property": ["r²SCAN single point with band energies, 5 runs (12 atoms, 36 k-points): from 16 s (bands at 259 k-points) to 27 s (bands at 320 k-points) on 16 vCPUs (Intel Xeon), summing to 1.8 min.", "r²SCAN single point with band energies (12 atoms, 36 k-points, bands at 18 k-points): 13 s on 4 vCPUs (Intel Xeon).", "BoltzTraP2, band interpolation and Boltzmann transport (12 atoms, 3 bands, 593 irreducible k-points): 28 s on 4 vCPUs (AMD EPYC).", "Together these used 31 vCPU-minutes."]}}